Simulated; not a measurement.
{"formula": "RbI", "space_group": "Fm-3m", "property": "a first look at the phonon spectrum and its stability", "method": {"name": "harmonic phonons in a learned potential, starting from the crystal as relaxed in r²SCAN+rVV10", "program": "the learned potential PET-OMat", "settings": {"potential": "PET-OMat"}, "run_in": "PET-OMat", "by_quantity": ["standard entropy: PET-OMat, harmonic, on a structure that the potential relaxed and DFT didn't, at 298 K", "heat capacity: PET-OMat, harmonic, at constant volume, on a structure that the potential relaxed and DFT didn't, at 298 K", "highest phonon at Γ without LO–TO splitting: PET-OMat, harmonic, on a structure that the potential relaxed and DFT didn't"], "in_general": "The potential, and not DFT, relaxes the crystal. Force constants come from moving each atom in a supercell. A potential has no electric fields or spins, so the LO–TO splitting is missing. In PET-MAD, 14 of 217 non-magnetic crystals known at room temperature have imaginary modes, and nine in ten of the stable ones' entropies lie within 8% of measured ones (CRC Handbook; Robie and Hemingway, 1995). The potential gives the forces, and no DFT is run. Our own scripts relax the crystal, and find the force constants and frequencies at the calculated wavevectors. phonopy interpolates, and the scripts sum over its modes."}, "notes": ["Dispersion: every mode's frequency in cm⁻¹ along three lines from Γ, in the reciprocal axes of the conventional cell, up to the wave that doubles the primitive cell. A point with * is interpolated."], "values": {"has_no_imaginary_phonon_by_a_learned_potential": true, "lowest_optical_phonon_at_Γ_(negative_if_imaginary)_by_a_learned_potential_in_cm⁻¹": 64, "highest_phonon_at_Γ_without_the_LO_shift_by_a_learned_potential_in_cm⁻¹": 64, "lowest_phonon_among_the_waves_that_double_the_cell_(negative_if_imaginary)_by_a_learned_potential_in_cm⁻¹": 24, "most_imaginary_phonon_(negative_or_0_if_there_is_none)_by_a_learned_potential_in_cm⁻¹": 0, "top_of_the_phonon_spectrum_by_a_learned_potential_in_cm⁻¹": 88, "mean_phonon_frequency_by_a_learned_potential_in_cm⁻¹": 51, "ratio_of_the_lowest_phonon_gap's_upper_edge_to_its_lower_(1_if_there_is_no_gap)_by_a_learned_potential": 1, "zero-point_energy_by_a_learned_potential_in_meV_per_atom": 9.5, "vibrational_entropy_at_298_K_by_a_learned_potential_in_J/(K·mol_of_atoms)": 61.5, "harmonic_heat_capacity_at_298_K_by_a_learned_potential_in_J/(K·mol_of_atoms)": 24.8}, "structure": {"cell": {"a": 7.303}, "sites": [["Rb", "4a", 0, 0, 0], ["I", "4b", 0.5, 0.5, 0.5]], "relaxed_in": "r²SCAN+rVV10", "starting_structure": "a measured one from the Crystallography Open Database"}, "notes_on_the_results": {"notes": ["Harmonic phonons in the learned potential PET-OMat, which learned PBE, from moving each atom in a supercell at least 21 Å across. The potential itself relaxed the crystal, to 52.54 Å³ per atom, and every value here is for that structure, which DFT didn't relax. The potential has no electric fields, so a polar insulator's LO–TO splitting is missing, and the top of its spectrum may be too low.", "Stability: no mode is imaginary at the wavevectors that were calculated, and the interpolation finds none between them, though it can miss a weak instability to a uniform strain.", "At Γ the optical modes are at 64 (×3) cm⁻¹. The whole spectrum's top is 88 cm⁻¹.", "On the zone's boundary, where a wave doubles the cell, the lowest mode at each point is 24 cm⁻¹ at X and 44 cm⁻¹ at L. The softest has 60% of its kinetic energy on I and 40% on Rb, and moves the atoms mostly across the wavevector.", "The spectrum has no gap wider than 6 cm⁻¹.", "The mean frequency is 51 cm⁻¹. By element it is 56 for Rb and 47 for I. At 298 K the root-mean-square displacement along one axis is 0.215 Å for Rb and 0.209 Å for I.", "The zero-point energy is 9.5 meV per atom, and the vibrational free energy, with it, is −113 meV per atom at 298 K, −335 at 600 K and −691 at 1000 K. At 298 K the entropy is 61.5 and the heat capacity at constant volume 24.8 J/(K·mol of atoms), which is 99% of 3R. These leave out anharmonicity, thermal expansion and any part of the electrons or spins.", "Along (ζ, 0, 0), ζ = 0: 0 (×3), 64 (×3); ζ = 1/4*: 10 (×2), 26, 66 (×2), 72; ζ = 1/2: 18 (×2), 49, 65 (×2), 73; ζ = 3/4*: 22 (×2), 54, 65 (×3); ζ = 1: 24 (×2), 44, 66 (×2), 68.", "Along (ζ, ζ, 0), ζ = 0: as above; ζ = 1/4*: 16, 24, 32, 60, 67, 81; ζ = 1/2: 28, 44, 51, 54, 66, 73; ζ = 3/4*: 33, 38, 43, 62, 67 (×2); ζ = 1: 24 (×2), 44, 66 (×2), 68.", "Along (ζ, ζ, ζ), ζ = 0: as above; ζ = 1/8*: 13 (×2), 19, 64 (×2), 75; ζ = 1/4: 26 (×2), 36, 61 (×2), 87; ζ = 3/8*: 38 (×2), 50, 56 (×2), 85; ζ = 1/2: 44 (×2), 51 (×2), 60, 77."]}, "run_times": {"this_calculation": ["The learned potential PET-OMat, relaxation, and finite-displacement phonons in a supercell (128 atoms, 12 displacements): 14 s on 4 vCPUs (AMD EPYC).", "phonopy, phonon spectrum and thermal properties from given force constants (2 atoms): 1 s on 4 vCPUs (AMD EPYC).", "phonopy, phonon dispersion from given force constants (2 atoms): 1 s on 4 vCPUs (AMD EPYC).", "Together these used 64 vCPU-seconds."]}}